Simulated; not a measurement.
{"formula": "V3InC2", "space_group": "P6_3/mmc", "property": "relaxed structure and formation energy", "method": {"name": "r²SCAN", "program": "dft", "known_error": "On magnetic metals in our tests, it missed measured formation enthalpies by 0.08 eV per atom and volumes by 2% on average. Its competing phases and elements may have used any of our builds. Put on one zero, their energies agreed within 0.13 meV per atom in nine of ten, but about one magnetic run in fifty ended in another state."}, "notes": ["A learned potential took the relaxation's first steps, and DFT finished it. No distortion of lower symmetry was looked for, except any that an order of spins or orbitals brings, so the crystal may be unstable against one.", "The hull is built from a list of measured and predicted phases of these elements, in the same method. Most of those were relaxed by a learned potential and then loosely by DFT, which in a few left the potential's cell as it was.", "In our tests the cohesive energies of 22 transition metals missed by 0.4 eV per atom on average, and a compound carries its elements' errors in proportion.", "The states at the Fermi level are averaged over about 0.1 eV.", "A label such as V1 counts that element's sites, in the structure's order.", "Our list of phases has no other structure of this formula, so none was compared."], "caution": "Some of these results are doubtful; see the notes after them.", "values": {"formation_energy_eV_per_atom": -0.506, "energy_above_hull_meV_per_atom": 17, "cohesive_energy_eV_per_atom": 5.78, "band_gap_eV": 0.0, "states_at_fermi_level_per_eV_per_atom": 0.59, "unenhanced_sommerfeld_coefficient_mJ_per_K2_per_mol_of_atoms": 1.39, "density_g_per_cm3": 6.86, "volume_Å3_per_atom": 11.77, "magnetic_order": "antiferromagnetic", "kind_of_order_is_decided_in_this_method": false, "net_moment_μB_per_formula_unit": 0.0, "dimensions_of_bonding": 3, "is_polar": false, "nearest_neighbours_Å": {"V–C": 1.99, "V–In": 2.92}, "neighbours": {"V1": "6 C at 2.11 Å and 12 V (6 at 2.82 and 6 at 2.98 Å) [VC₆ octahedron]", "V2": "3 C at 1.99 Å, 9 V (3 at 2.82 and 6 at 2.98 Å) and 3 In at 2.92 Å", "In": "6 V at 2.92 Å and 6 In at 2.98 Å [anticuboctahedron]", "C": "6 V (3 at 1.99 and 3 at 2.11 Å) [CV₆ octahedron, angles 87 to 97°]"}, "lowest_mixture_of_other_formulas": [{"formula": "V6C5", "space_group": "P3_112", "share_of_atoms": 0.55, "formation_energy_eV_per_atom": -0.662, "structure_is_from": "the Materials Project"}, {"formula": "V2InC", "space_group": "P6_3/mmc", "share_of_atoms": 0.333, "formation_energy_eV_per_atom": -0.438, "structure_is_from": "the Materials Project"}, {"formula": "V2In5", "space_group": "P4/mbm", "share_of_atoms": 0.117, "formation_energy_eV_per_atom": -0.106, "structure_is_by_analogy": true}], "energy_above_that_mixture_meV_per_atom": 17}, "structure": {"cell": {"a": 2.977, "c": 18.398}, "sites": [["V", "2a", 0, 0, 0], ["V", "4f", "1/3", "2/3", 0.1218], ["In", "2b", 0, 0, 0.25], ["C", "4f", "1/3", "2/3", 0.5669]], "relaxed_in": "r²SCAN", "before_relaxation": {"source": "a calculated one from the Open Quantum Materials Database", "space_group": "P6_3/mmc", "cell": {"a": 2.986, "c": 18.451}, "sites": [["V", "2a", 0, 0, 0], ["V", "4f", "1/3", "2/3", 0.1217], ["In", "2b", 0, 0, 0.25], ["C", "4f", "1/3", "2/3", 0.5665]]}}, "notes_on_the_results": {"notes": ["Through its 6 C, V1 shares edges with 12 V, and corners with 6 V (V–C–V 175°). Through its 3 C, V2 shares edges with 3 V, and corners with 9 V (V–C–V 97 to 175°). That count leaves out In.", "The formation energy is relative to bcc V, tetragonal In and graphite.", "The magnetic order is undecided, since the lowest states are too close to rank with confidence. DFT often gives a metal weak moments that the real one lacks, so this one's may not be real."]}, "run_times": {"relaxation_and_ground_state": ["The learned potential PET-OMat, first guess at the structure, which DFT may not use (12 atoms): 7 s on 4 vCPUs (Intel Xeon).", "r²SCAN single point, 10 runs (12 atoms): from 6 s (288 k-points, light settings) to 19 s (288 k-points, spin-polarised, light settings) on 4 vCPUs (AMD EPYC), summing to 2.3 min.", "r²SCAN single point, 4 runs (24 atoms, spin-polarised): from 16 s (144 k-points, light settings) to 29 s (450 k-points) on 16 vCPUs, summing to 83 s.", "r²SCAN relaxation (12 atoms, 288 k-points, 7 steps): 16 s on 4 vCPUs (AMD EPYC).", "r²SCAN relaxation, 3 runs: from 10 s (12 atoms, 867 k-points, 5 steps) to 70 s (24 atoms, 450 k-points, spin-polarised, 4 steps) on 16 vCPUs (AMD EPYC), summing to 91 s.", "r²SCAN single point with band energies (24 atoms, 450 k-points, bands at 174 k-points, spin-polarised): 62 s on 16 vCPUs (AMD EPYC).", "Together these used 74 vCPU-minutes."]}}